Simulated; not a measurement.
{"formula": "C4H8ClN5", "space_group": "P-1", "property": "effective masses", "method": {"name": "r²SCAN+rVV10 without spin–orbit coupling or phonons, as the bare bands' conductivity masses, averaged over each edge's carriers at 300 K", "program": "The DFT code and BoltzTraP2 26.3.1"}, "notes": ["A carrier's mass is the harmonic mean over directions.", "The distance to the next band is the least at one k-point, among the states within 0.1 eV of the edge.", "A density-of-states mass gives the effective density of states at 300 K, and can lie under the conductivity mass where a band isn't parabolic.", "Coordinates of k are in the reciprocal axes of the conventional cell.", "The remaining notes are on the crystal's structure and ground state.", "In a crystal of molecules, the gap in r²SCAN+rVV10 was typically 35 to 45% narrower than by G₀W₀ in our tests."], "caution": "Some of these results are doubtful; see the notes after them.", "values": {"electron_mass_mₑ": 2.8, "electron_masses_by_direction_mₑ": {"at 18° from [011]": 1.7, "at 11° from a": 2.7, "at 4° from [01−1]": 11}, "electron_density_of_states_mass_mₑ": 3.4, "effective_density_of_conduction_states_at_300_K_per_cm3": 1.5e+20, "conduction_bottom_at": "zone-boundary point k = (0.5, 0, 0)", "distance_to_the_next_conduction_band_eV": 0.18, "hole_mass_mₑ": 15, "hole_masses_by_direction_mₑ": {"at 20° from the normal to the ac plane": 8.1, "at 12° from a": 20, "at 4° from the normal to the ab plane": 44}, "hole_density_of_states_mass_mₑ": 13, "effective_density_of_valence_states_at_300_K_per_cm3": 1.2e+21, "valence_top_at": "near k = (0.24, −0.26, 0.08)", "distance_to_the_next_valence_band_eV": 0.01}, "structure": {"cell": {"a": 5.274, "b": 7.901, "c": 9.35, "alpha": 67.73, "beta": 77.37, "gamma": 69.88}, "sites": [["C", "2i", 0.0231, 0.3649, 0.3382], ["C", "2i", 0.0372, 0.9474, 0.8532], ["C", "2i", 0.0817, 0.8527, 0.7375], ["C", "2i", 0.2888, 0.789, 0.5157], ["H", "2i", 0.0641, 0.0896, 0.7978], ["H", "2i", 0.1631, 0.0442, 0.0828], ["H", "2i", 0.151, 0.5489, 0.3888], ["H", "2i", 0.1878, 0.2986, 0.1329], ["H", "2i", 0.1909, 0.8618, 0.9355], ["H", "2i", 0.2971, 0.514, 0.2122], ["H", "2i", 0.4365, 0.0785, 0.6179], ["H", "2i", 0.5016, 0.7642, 0.3085], ["N", "2i", 0.0621, 0.2697, 0.2364], ["N", "2i", 0.1516, 0.6659, 0.5346], ["N", "2i", 0.1649, 0.4842, 0.3095], ["N", "2i", 0.2583, 0.8858, 0.6156], ["N", "2i", 0.4659, 0.8257, 0.392], ["Cl", "2i", 0.4028, 0.3261, 0.9141]], "relaxed_in": "r²SCAN+rVV10", "starting_structure": "a measured one from the Crystallography Open Database"}, "ground_state": {"method": "r²SCAN+rVV10", "program": "dft", "energy_above_hull_meV_per_atom": 69, "magnetic_order": "none"}, "notes_on_the_results": {"notes": ["The remaining notes are on the crystal's structure and ground state.", "Its volume ends 5% smaller and its cell's a ends 7% shorter than in the measured structure from which it began. The calculation leaves out thermal and zero-point expansion."], "on_the_method": {"known_error": "We have no test on crystals of molecules or on bands as narrow as its holes', whose masses depend strongly on the functional, and whose real carriers often hop as small polarons."}}, "run_times": {"this_property": ["r²SCAN+rVV10 single point with band energies, 6 runs (36 atoms, 36 k-points): from 8 s (bands at 1 k-point) to 22 s (bands at 320 k-points) on 16 vCPUs, summing to 88 s.", "BoltzTraP2, band interpolation and Boltzmann transport (36 atoms, 8 bands, 577 irreducible k-points): 9 s on 4 vCPUs (AMD EPYC).", "Together these used 24 vCPU-minutes."]}}